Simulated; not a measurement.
{"formula": "InAlN2", "space_group": "Pmc2_1", "property": "point defect", "of": {"defect": "In on Al's site"}, "method": {"name": "r²SCAN supercell at one k-point, searched from several starting structures in PBEsol, corrected for its size, and set against HSE06's band edges", "program": "VASP 6.6.1, with our DFT code for the band edges and the permittivity, and pydefect 0.10.1 for the correction", "known_error": "This sort of defect wasn't checked systematically, but donors' levels deeper than 0.1 eV were 0.4 eV from measured ones on average, and anion vacancies' 0.6 eV; formation energies were 0.5 eV off for Schottky and Frenkel pairs, nearly all in halides, and a like calculation of neutral oxygen vacancies was 0.8 eV off."}, "notes": ["Charges from +2 to −2 were calculated, in a supercell of 64 atoms whose images lie 10.3 Å apart. There, at one mean-value k-point, away from Γ, VASP relaxed 15 defect structures with PBEsol, and then, with r²SCAN, the best at each charge that the defect held. A relaxation stops, often at its first step in the second functional, once it is predicted to gain under 4 meV more in the first or 8 meV in the second, and that gain is counted. One that runs out of steps may have up to 50 meV left. The size correction (after Kumagai and Oba) uses a static permittivity of 9.6 to 11.0 by axis.", "An electron that might trap itself beside it wasn't sought. Only the nearest neighbours are listed, so longer bonds may be left out. HSE06 often makes so wide a gap too narrow, by a few tenths of an eV or, in the widest, by over 2 eV, so levels may lie further from one edge or both than is given, and one just inside the true gap may be missed. The edges' error also passes into the formation energies of charged states, and of those with a shallow or localised carrier.", "The remaining notes are on the crystal's structure and ground state.", "The gap in r²SCAN is typically 20 to 30% too narrow, by our tests."], "caution": "Some of these results are doubtful; see the notes after them.", "structure": {"cell": {"a": 3.294, "b": 5.771, "c": 5.372}, "sites": [["In", "2a", 0, 0.176, 0], ["Al", "2b", 0.5, 0.3394, 0.4984], ["N", "2a", 0, 0.1893, 0.5937], ["N", "2b", 0.5, 0.3659, 0.1484]], "relaxed_in": "r²SCAN", "starting_structure": "an ordered model of a disordered alloy, made by putting other elements into a structure from the Materials Project or the Crystallography Open Database and relaxing it with the learned potential PET-OMat"}, "values": {"host_band_gap_eV": 2.5, "stable_charges": [0], "transition_levels": [], "formation_energy_with_fermi_level_at_valence_band_top_eV": {"0": 0.28}, "formation_energy_with_fermi_level_in_mid_gap_eV": 0.28, "growth_for_these_energies": {"chemical_potentials_from_elements_at_0_K_eV": {"In": 0.0, "Al": -3.06}, "in_equilibrium_with": ["the phases into which the crystal would decompose, in its place", "elemental In", "solid AlN from the Materials Project"]}}, "ground_state": {"method": "r²SCAN", "program": "our DFT code", "energy_above_hull_meV_per_atom": 39, "magnetic_order": "none"}, "notes_on_the_results": {"notes": ["Aligned by the mean electrostatic potential, HSE06's valence-band top lies 0.58 eV below r²SCAN's, and its conduction-band bottom 0.13 eV above r²SCAN's, whose gap is 1.80 eV with the supercell's settings. Unless it is said below, a deep level stays put while those edges move, so its depth changes by that edge's shift.", "The defect is neutral at every Fermi level, with no level in the gap.", "At a charge of 0, it has 4 N at 2.10 to 2.14 Å, where Al had 4 N at 1.88 to 1.93 Å.", "By these energies the crystal can't form from N₂ at 1000 K and 1 bar (−1.03 eV for N), so, of the growths that its competing phases allow, the one that needs the least of that gas is taken, whether or not it is the best. These energies put the crystal 39 meV per atom above its competing phases of other formulas, so it is taken as level with them, which narrows the chemical potentials' range or fixes them.", "With the Fermi level at the valence-band top, the formation energy is 2.64 eV at a charge of +2 and 4.29 eV at +1. By these runs those charges are never stable, and in a larger cell the defect may not keep them.", "The remaining notes are on the crystal's structure and ground state.", "Another structure of this formula, one from the Materials Project in space group Pna2_1, lies 26 meV per atom below the crystal."]}, "run_times": {"this_property": ["Our DFT code, r²SCAN single point (8 atoms, 90 k-points): 6 s on 4 vCPUs (AMD EPYC).", "Our DFT code, HSE06 single point with band energies (8 atoms, 108 k-points, bands at 2 k-points): 31 s on 16 vCPUs (AMD EPYC).", "Our DFT code, r²SCAN single point with band energies (8 atoms, 250 k-points, bands at 4 k-points): 8 s on 4 vCPUs (AMD EPYC).", "Our DFT code, r²SCAN DFPT Γ-point phonons, permittivity and Born charges with their ground state (8 atoms, 144 k-points, further k-points of its own for the field's response): 22 s on 16 vCPUs (AMD EPYC).", "pydefect, finite-size charge corrections, 17 runs: 2 to 3 s each on 4 vCPUs (AMD EPYC), summing to 40 s.", "Its runs, timed or not, include those on the perfect crystal, and any on an element, but not those behind its hull of competing phases."]}}